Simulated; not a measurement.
{"formula": "ZrFe2GeC", "space_group": "Cmcm", "property": "magnetic ground state among collinear orders", "method": {"name": "r²SCAN", "program": "dft", "known_error": "On metals of V to Ni other than oxides and halides in our tests, it told rightly whether a magnet has a net moment or is an antiferromagnet in 82 of 96, made strong magnets' net moments 14% too large on average, and gave moments to 13 of 22 that have no magnetic order. Its competing phases and elements may have used any of our builds. Put on one zero, their energies agreed within 0.13 meV per atom in nine of ten, but about one magnetic run in fifty ended in another state."}, "notes": ["The moments are spins alone, and a site's is that within a sphere whose radius is about 0.4 of its atom's shortest bond.", "r²SCAN puts the magnetic metals Cr, Fe and Co too low in energy beside many of their compounds, so one that has been made can seem unstable, most of all where that element is among its competing phases.", "Plain r²SCAN's moments in the antiferromagnetic metals that we tested were about right where the measured ones are large, but 1 to 2 μB too high where those are about 2 μB or less. Plain r²SCAN also gives moments, small or large, to many metals that have no magnetic order."], "caution": "Some of these results are doubtful; see the notes after them.", "structure": {"cell": {"a": 3.44, "b": 10.885, "c": 7.023}, "sites": [["Zr", "4c", 0, 0.4656, 0.25], ["Fe", "8f", 0, 0.1617, 0.0527], ["Ge", "4c", 0, 0.7408, 0.25], ["C", "4a", 0, 0, 0]], "relaxed_in": "r²SCAN", "starting_structure": "a calculated one from the Alexandria database"}, "values": {"magnetic_order": "antiferromagnetic", "kind_of_order_is_decided_in_this_method": true, "net_moment_μB_per_formula_unit": 0.0, "site_moments_μB": {"Fe": [1.94, -1.94]}, "list_of_orders": [{"order": "the ground state's order (spins opposed in none of the Fe–Fe pairs at 2.68 Å, all at 2.77 Å and all at 3.60 Å)", "energy_meV_per_magnetic_atom": -79}, {"order": "spins opposed in none of the Fe–Fe pairs at 2.68 Å, none at 2.77 Å and all at 3.60 Å", "energy_meV_per_magnetic_atom": -27}, {"order": "parallel spins", "energy_meV_per_magnetic_atom": 0}, {"order": "spins opposed in half of the Fe–Fe pairs at 2.68 Å, none at 2.77 Å and all at 3.60 Å", "energy_meV_per_magnetic_atom": 16.4}, {"order": "spins opposed in all of the Fe–Fe pairs at 2.68 Å, none at 2.77 Å and all at 3.60 Å", "energy_meV_per_magnetic_atom": 55}]}, "ground_state": {"method": "r²SCAN", "program": "dft", "energy_above_hull_meV_per_atom": 131}, "notes_on_the_results": {"notes": ["By their coarse meshes of k-points, the list's energies can be several meV off.", "Spins are parallel out to 2.68 Å, and opposed in all of the Fe–Fe pairs at 2.77 Å and in none at 3.44 Å.", "This is the lowest state found from 26 collinear starts. The list's distances and energies, per Fe, are from rougher runs with fewer k-points, on one structure close to the final one. With the two compared states relaxed and with the full k-points, this state lies 56 meV per Fe below parallel spins. The list leaves out further states, from +16.8 up."]}}